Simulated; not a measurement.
{"formula": "K3(CO3)F", "space_group": "R-3c", "property": "point defect", "of": {"defect": "interstitial H"}, "method": {"name": "DD-RSH-CAM supercell at one k-point, with the atoms held where r²SCAN left them after a search in PBEsol, and corrected for its size", "program": "VASP 6.6.1, with our DFT code for the band gap and the permittivities, and pydefect 0.10.1 for the correction", "known_error": "Hydrogen's levels were 0.13 eV from measured ones on average in eight semiconductors, though in wide gaps it came out deep where a shallow state is also seen."}, "notes": ["Charges from +1 to −1 were calculated, in a supercell of 64 atoms whose images lie 10.1 Å apart. There, at one mean-value k-point, away from Γ, VASP relaxed eleven defect structures with PBEsol, and then, with r²SCAN, the best at each charge that the defect held. A relaxation stops, often at its first step in the second functional, once it is predicted to gain under 4 meV more in the first or 8 meV in the second, and that gain is counted. One that runs out of steps may have up to 50 meV left. The size correction (after Kumagai and Oba) uses a static permittivity of 6.0 to 6.6 by axis.", "Only its likeliest places were calculated, so a lower one may have been missed. Only the nearest neighbours are listed, so longer bonds may be left out.", "In our tests on nine oxides of Zn, Cd or main-group metals, DD-RSH-CAM's gap was always wider than the measured one, by 0.7 eV on average. So this gap may be too wide, and levels may lie nearer one edge or both than is given.", "The remaining notes are on the crystal's structure and ground state.", "The gap in r²SCAN is typically 20 to 30% too narrow, by our tests."], "caution": "Some of these results are doubtful; see the notes after them.", "values": {"host_band_gap_eV": 9.25, "stable_charges": [1, -1], "transition_levels": [{"charges": "+1/-1", "above_valence_band_eV": 5.78, "below_conduction_band_eV": 3.46}]}, "structure": {"cell": {"a": 7.421, "c": 16.106}, "sites": [["K", "18e", 0.4305, 0, 0.25], ["C", "6a", 0, 0, 0.25], ["O", "18e", 0.8254, 0, 0.25], ["F", "6b", 0, 0, 0]], "relaxed_in": "r²SCAN", "starting_structure": "a measured one from the Crystallography Open Database"}, "ground_state": {"method": "r²SCAN", "program": "our DFT code", "energy_above_hull_meV_per_atom": 3, "magnetic_order": "none"}, "notes_on_the_results": {"notes": ["VASP then ran DD-RSH-CAM on three of the defect's structures and on the perfect cell, with the atoms held. Those are the states that were stable in r²SCAN or might become so, and the hybrid hasn't tested any other charge. The valence-band top is the perfect cell's highest level, moved by r²SCAN's step from its k-point to the true top, and the gap of 9.2 eV is DD-RSH-CAM's by our DFT code. DD-RSH-CAM's share of exact exchange falls from 100% at short range to 45% at long range, which is the inverse of the crystal's electronic permittivity, and is half way between at 0.3 Å.", "As the Fermi level rises through the gap, the defect's charge goes from +1 to −1. (+1/−1) lies 5.78 eV above the valence-band top and 3.46 eV below the conduction-band bottom. It takes more than one electron at once (negative U), and there the charge 0 lies 0.82 eV higher.", "Counting from the valence-band top, the study from r²SCAN's energies, in HSE06's gap of 5.9 eV, has (+1/−1) at 3.27 eV. That puts (+1/−1) 2.61 eV below HSE06's conduction-band bottom.", "At a charge of +1, it has 1 O at 0.99 Å. At a charge of −1, it has 1 C at 1.15 Å.", "At a charge of −1, DD-RSH-CAM leaves a force of 1.1 eV/Å, net of any in the perfect cell, on an atom, so that state might gain up to some tenths of an eV by relaxing."]}, "run_times": {"this_property": ["Our DFT code, r²SCAN DFPT permittivity and Born charges with their ground state (16 atoms, 50 k-points, further k-points of its own for the field's response): 10 s on 16 vCPUs (AMD EPYC).", "Our DFT code, RPA@r²SCAN dielectric matrix at one q-point with its ground state (16 atoms, 4 k-points, 1,068 empty bands, 150 eV screening cutoff): 17 s on 16 vCPUs (AMD EPYC).", "Our DFT code, DD-RSH-CAM single point (16 atoms, 3×3×3 k-mesh): 36 s on 16 vCPUs (Intel Xeon).", "Our DFT code, r²SCAN single point (16 atoms, 50 k-points): 9 s on 4 vCPUs (AMD EPYC).", "Our DFT code, HSE06 single point (16 atoms, 3×3×3 k-mesh): 16 s on 16 vCPUs (AMD EPYC).", "Our DFT code, r²SCAN single point with band energies (16 atoms, 80 k-points, bands at 4 k-points): 12 s on 4 vCPUs (AMD EPYC).", "Our DFT code, r²SCAN DFPT Γ-point phonons, permittivity and Born charges with their ground state (16 atoms, 50 k-points, further k-points of its own for the field's response): 29 s on 16 vCPUs (AMD EPYC).", "pydefect, finite-size charge corrections, 15 runs: 2 to 3 s each on 4 vCPUs, summing to 31 s.", "Its runs, timed or not, include those on the perfect crystal, and the semilocal search for the defect's structures."]}}